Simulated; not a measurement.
{"formula": "Ta4Nb5W2", "space_group": "P-1", "property": "orbital make-up of the electronic states", "method": {"name": "r²SCAN, with Löwdin's projections of the states", "program": "our DFT code", "known_error": "In our tests on 61 crystals, our DFT code and VASP agreed within 0.05 eV on a centre and 1 point on a share nine times in ten, but another choice of orbitals often changes a share by 10 to 60% of itself, and typically moves a centre by 0.1 eV, or by 0.3 for an early metal's d and 0.7 for a metal's p."}, "notes": ["Our DFT code projects the states on free atoms' orbitals, made orthogonal by Löwdin's method, and our own script averages over energy, so counts and shares are approximate.", "A shell's centre is the mean energy of the middle 80% of its filled states, over all its element's atoms, and its marks are the means around their 10% and 90% points. Its count includes its share of the bonds, so a formally empty shell has one too.", "Energies are from the Fermi level, and states are counted down to −17 eV. A shell may have gaps between its marks, so its centre is a mean and needn't be a level. Weight in a distant band can pull a mark far out, and the centre too.", "Densities of states are of both spins, and are converged to about 5%, except beside narrow peaks and in dips. Those at the Fermi level are averaged over about 0.1 eV, so beside a steep edge they take in its tail.", "The rest of the states lies in shells that aren't named, such as most elements' outer s, or in no orbital, as between the atoms. Most metals' empty p shells aren't projected on, so their neighbours' counts and shares take in part of that weight.", "These states are calculated without spin–orbit coupling, which would split Ta 5d and W 5d."], "structure": {"cell": {"a": 2.847, "b": 7.151, "c": 9.644, "alpha": 92.65, "beta": 96.05, "gamma": 97.61}, "sites": [["Ta", "2i", 0.0902, 0.8178, 0.4507], ["Ta", "2i", 0.1926, 0.6334, 0.9112], ["Nb", "1a", 0, 0, 0], ["Nb", "2i", 0.2901, 0.4569, 0.3622], ["Nb", "2i", 0.4517, 0.0874, 0.2702], ["W", "2i", 0.3662, 0.2746, 0.8193]], "relaxed_in": "r²SCAN", "starting_structure": "a calculated one from the Alexandria database"}, "values": {"filled_shells": {"Ta 5d": {"electrons_per_atom": 4.0, "centre_eV": -1.82, "lower_mark_eV": -3.8, "upper_mark_eV": -0.3}, "Nb 4d": {"electrons_per_atom": 4.3, "centre_eV": -1.74, "lower_mark_eV": -3.7, "upper_mark_eV": -0.3}, "W 5d": {"electrons_per_atom": 4.9, "centre_eV": -2.04, "lower_mark_eV": -3.8, "upper_mark_eV": -0.5}}, "states_at_the_fermi_level_per_eV_per_atom": 1.09, "mean_states_per_eV_per_atom_in_ranges_from_the_fermi_level": {"−1.5 to 0 eV": 1.35, "−0.3 to 0 eV": 1.3, "0 to 0.3 eV": 0.96, "0 to 1.5 eV": 0.54}, "shares_at_the_fermi_level_percent": {"Nb 4d": 41, "Ta 5d": 34, "W 5d": 11, "the rest": 15}, "states_at_the_fermi_level_per_eV_per_atom_of_its_element": {"Ta 5d": 1.01, "Nb 4d": 0.98, "W 5d": 0.68}}, "ground_state": {"method": "r²SCAN", "program": "our DFT code", "energy_above_hull_meV_per_atom": 26, "magnetic_order": "none"}, "notes_on_the_results": {"notes": ["Within 1.5 eV of the Fermi level the density of states, per eV and atom and averaged over about 0.1 eV, is highest (1.63) at −0.45 eV. It stays above half of that from −2.08 to +0.28 eV, which reaches beyond those 1.5 eV. Within 1.5 eV of the Fermi level it is lowest (0.37) at +1.35 eV."]}, "run_times": {"this_property": ["Our DFT code, r²SCAN single point with density of states (11 atoms, 260 k-points, 1,610-point k-mesh for the density of states): 77 s on 16 vCPUs (AMD EPYC)."]}}